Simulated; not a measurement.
{"formula": "BaCu4SeS2", "space_group": "P4/mmm", "property": "band gap", "method": {"name": "HSE06, without phonons or spin–orbit coupling, but for the values that name the coupling", "program": "dft", "known_error": "In our tests on 80 compounds of Cu or Ag, HSE06 missed the measured gap by 0.35 eV on average, and was usually too narrow."}, "notes": ["The change that spin–orbit coupling makes to the gap is from HSE06 made self-consistent with it."], "values": {"band_gap_eV": 0.76, "gap_type": "direct", "valence_top_at": "Γ", "conduction_bottom_at": "Γ", "least_direct_gap_eV": 0.76, "band_gap_with_spin_orbit_eV": 0.71, "least_direct_gap_with_spin_orbit_eV": 0.71}, "structure": {"cell": {"a": 3.911, "c": 9.409}, "sites": [["Ba", "1a", 0, 0, 0], ["Cu", "4i", 0, 0.5, 0.3267], ["Se", "1b", 0, 0, 0.5], ["S", "2h", 0.5, 0.5, 0.1897]], "relaxed_in": "r²SCAN", "starting_structure": "a calculated one from the Alexandria database"}, "ground_state": {"method": "r²SCAN", "program": "dft", "energy_above_hull_meV_per_atom": 61, "band_gap_eV": 0.18, "magnetic_order": "none"}, "run_times": {"this_property": ["HSE06 single point with band energies, 6 runs (8 atoms, 147 k-points): from 17 s (bands at 4 k-points) to 23 s (bands at 9 k-points) on 16 vCPUs (AMD EPYC), summing to 2.1 min.", "HSE06 single point (8 atoms, 147 k-points): 14 s on 16 vCPUs (AMD EPYC).", "r²SCAN+SOC single point with band energies (8 atoms, 100 k-points, with a search for the band edges over many further k-points): 10 s on 16 vCPUs (AMD EPYC).", "HSE06+SOC single point (8 atoms, 147 k-points): 1.8 min on 16 vCPUs (AMD EPYC).", "HSE06+SOC single point with band energies, 3 runs (8 atoms, 147 k-points): from 74 s (bands at 5 k-points) to 1.8 min (bands at 9 k-points) on 32 vCPUs (AMD EPYC), summing to 4.5 min.", "Together these used 3.5 vCPU-hours."]}}